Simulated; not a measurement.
{"formula": "MgPo2", "space_group": "Pa-3", "property": "orbital make-up of the electronic states", "method": {"name": "r²SCAN+rVV10, with Löwdin's projections of the states", "program": "our DFT code", "known_error": "In our tests on 61 crystals, our DFT code and VASP agreed within 0.05 eV on a centre and 1 point on a share nine times in ten, but another choice of orbitals often changes a share by 10 to 60% of itself, and typically moves a centre by 0.1 eV, or by 0.3 for an early metal's d and 0.7 for a metal's p."}, "notes": ["Our DFT code projects the states on free atoms' orbitals, made orthogonal by Löwdin's method, and our own script averages over energy, so counts and shares are approximate.", "A shell's centre is the mean energy of the middle 80% of its filled states, over all its element's atoms, and its marks are the means around their 10% and 90% points. Its count includes its share of the bonds, so a formally empty shell has one too.", "Energies are from the valence-band top, and states are counted down to −17 eV. A shell may have gaps between its marks, so its centre is a mean and needn't be a level. Weight in a distant band can pull a mark far out, and the centre too.", "The shares of the highest filled and the lowest empty state are means over any states that are degenerate with them. Those within 0.3 eV can differ, since a flatter band nearby can outweigh that state.", "The rest of the states lies in shells that aren't named, such as most elements' outer s, or in no orbital, as between the atoms. Most metals' empty p shells aren't projected on, so their neighbours' counts and shares take in part of that weight.", "These states are calculated without spin–orbit coupling, which would split Po 6p, and could mix or swap the make-up of the band edges.", "The remaining notes are on the crystal's structure and ground state.", "Nearly all the compounds of Po from which the hull is built are copies of like elements' compounds, so a missing competing phase is likelier than usual.", "The ground state's two gaps alone don't show whether spin–orbit coupling has inverted the bands.", "Without spin–orbit coupling, the gap in r²SCAN+rVV10 of a compound of Pb, Bi or Po can be far wider than the real one, as it is in PbTe and Bi₂Te₃.", "With spin–orbit coupling a gap in r²SCAN+rVV10 is usually too narrow, unless the bands are inverted, so it needn't be nearer the real one than the gap without."], "values": {"filled_shells": {"Po 6p": {"electrons_per_atom": 4.6, "centre_eV": -2.36, "lower_mark_eV": -4.3, "upper_mark_eV": -0.7}}, "shares_within_0.3_eV_of_the_valence_band_top_percent": {"Po 6p": 97, "the rest": 3}, "shares_within_0.3_eV_of_the_conduction_band_bottom_percent": {"Po 6p": 80, "the rest": 20}, "shares_of_the_highest_filled_state_percent": {"Po 6p": 98, "the rest": 2}, "shares_of_the_lowest_empty_state_percent": {"Po 6p": 92, "the rest": 8}}, "structure": {"cell": {"a": 7.27}, "sites": [["Mg", "4a", 0, 0, 0], ["Po", "8c", 0.3825, 0.3825, 0.3825]], "relaxed_in": "r²SCAN+rVV10", "starting_structure": "a guess, made by putting other elements into another crystal's structure, with its cell estimated from like compounds, by learned potentials and a fit to DFT's volumes"}, "ground_state": {"method": "r²SCAN+rVV10", "program": "our DFT code", "energy_above_hull_meV_per_atom": 7, "magnetic_order": "none"}, "run_times": {"this_property": ["Our DFT code, r²SCAN+rVV10 single point with density of states (12 atoms, 4×4×4 k-mesh, 8×8×8 k-mesh for the density of states): 26 s on 16 vCPUs (Intel Xeon)."]}}